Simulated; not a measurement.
{"step": "a step that breaks Ga2–H263, Al218–O254, Al220–O228 and O249–H265 and forms Ga2–Cl264, In5–Cl264 and H263–H265, on a path with more than one move of the atoms, which the search gave in place of Ga–H + HCl → Ga–Cl + H₂", "site": "a dangling bond on Ga, backed by two As and one O", "place": "0.5 Å into the In₀.₅Ga₀.₅As from interface 2, the lower cation-terminated (001) face of In₀.₅Ga₀.₅As under Al₂O₃", "stack": "Al₂O₃ on cation-terminated In₀.₅Ga₀.₅As(001)", "model": "The clean cell has 262 atoms and is 11.8 × 11.7 Å in the plane. It repeats 19 Å of In₀.₅Ga₀.₅As and 13 Å of amorphous Al₂O₃, with no vacuum. The cell is a periodic stack of 19 Å of In₀.₅Ga₀.₅As(001), at its own r²SCAN lattice in the plane, and 13 Å of amorphous Al₂O₃, of about 3.2 g/cm³. The alloy is ordered, with In and Ga in alternate planes that are normal to the interface. The channel's two faces have 19 In–O, 14 Ga–O and 2 Ga–H bonds. The film has just enough oxygen to close every shell. The learned potentials NEP89 and PET-MAD melted the film and cooled it over about 140 ps, with restraints that kept the faces' chosen bonds, the layers and a small dipole, and kept it from crystallising. It was chosen from several such quenches for a clean gap and a weak field in the channel, in r²SCAN. r²SCAN made and undid 12 defects in it, to let it settle, and relaxed its atoms and its period. A real interface has many local structures, and this is only one model. The disorder of so small a cell leaves a built-in field of about 0.5 V/nm in the film, in HSE06, which shifts its levels with depth.", "method": "Plane-wave PAW DFT in our DFT code, with waves that fade out about a cutoff of 510 eV and end at 561, the one k-point (¼, ¼, ¼) and 0.01 eV of Gaussian smearing. A model of springs sketched routes for this step, with its possible partners and the sides from which they meet. A learned potential followed those, and proposed 2 routes. The meta-GGA r²SCAN took a single point at each one's top, and relaxed the ends of each, with all atoms free in a fixed lattice. It ran a climbing-image nudged elastic band of five inner images on 2 of them, and the one with about the lowest top is given, with a preference for the named bonds and for low ends. The screened hybrid HSE06 then relaxed that route's ends and band again. The values in the double range-separated hybrid HISS are single points on HSE06's structures. The values in r²SCAN+rVV10 and the GGA RPBE are single points on r²SCAN's structures. The periodic images of each stage's fitted dipole are removed by this study's own model of layered dielectrics. Every functional's start, top and end were solved with a search for lower electronic states. This is one step at one site of one model, and another mechanism can be lower. The energies have no vibrations, tunnelling or temperature.", "known_errors": "Against 10 measured activation energies of H₂'s reaction with dangling bonds and of the H's loss, with zero-point terms, HSE06 was 0.35 eV off on average (16% of their size). That missed our marks, but beat predicting no change between like cases. The others' mean misses were: HISS 0.36 eV (17%), r²SCAN 0.39 eV (18%). At the Si and Ge of a channel, its barriers counted from H₂ in the gas were on average 0.33 eV too low (21%), and its energies to free an H atom 0.48 eV too high (18%). Some of the measured barriers count from H₂ dissolved in the oxide, which could move that first error by 0.1 eV (6%) either way. Those are all in Si, SiGe, SiC or SiO₂, and no other material's, passivant's or step's energy was checked. In 162 cases drawn at random, a wider search from another seed found a top over 0.1 eV lower in r²SCAN for 11, by up to 1.05 eV (65% of its barrier). In 124 cases, VASP's r²SCAN barrier on the same structures differed by 0.01 eV on average (0.9%). A site alone was relaxed once from the clean stack's structure, with no search for lower forms. ", "notes": ["The path was begun for the named step, so a more direct one between these ends can be much lower.", "In HSE06 the step between the relaxed ends differs from its name, as O249–H265 also breaks and Cl264–H265 is parted at both ends.", "In HSE06 the program warned that an end may lie above its minimum, which would make the barrier from it too low.", "In HSE06 the path passes a well of at least 0.42 eV, so it is more than one step, and only one of its tops was climbed.", "In r²SCAN the start reacted as it relaxed, so it was relaxed again with Ga2–Cl264 and H263–H265 held apart, at about a learned potential's distance. It is no minimum, and energies that count from it depend on that distance.", "In r²SCAN the path passes a well of at least 1.21 eV, so it is more than one step, and only one of its tops was climbed.", "In r²SCAN the path dips at least 1.21 eV under its start on that side of the top, so the barrier from that dip is higher.", "The two paths differ in whether O249–H265 and Cl264–H265 change, so some of the functionals' spread may come from that.", "HSE06's start relaxed to another structure than r²SCAN's, with an atom over 0.7 Å away, so their reaction energies and the barriers from there can't be compared."], "conventions": "The reaction energy is the end's less the start's. Each is this route's own local minimum, with the reactants or the products side by side, and their lowest form can lie well under it. Atoms keep their numbers in the clean stack, but for added ones and the site's own H, which follow those, and z runs across the layers. Each near atom is given in one periodic image, so a bond may cross the cell's edge. An IAO charge is an atom's charge in our DFT code's intrinsic atomic orbitals.", "bonds_in_HSE06": {"broken": ["Ga2–H263", "Al218–O254", "Al220–O228", "O249–H265"], "formed": ["Ga2–Cl264", "In5–Cl264", "H263–H265"]}, "reaction_energy_eV": {"HSE06": -0.65, "HISS": -0.71, "r²SCAN": -1.83, "r²SCAN+rVV10": -1.82, "RPBE": -1.86}, "reaction_energy_between_the_separated_parts_eV": {"HSE06": -0.84, "HISS": -0.9, "r²SCAN": -1.1, "r²SCAN+rVV10": -1.32, "RPBE": -0.59}, "paths": {"HSE06": {"distance_along_it_angstrom": [0.0, 2.61, 5.91, 7.07, 10.84, 14.82, 18.97], "uncorrected_energy_eV": [0.0, 0.58, 0.17, 0.25, 0.81, 2.07, -0.67], "lengths_angstrom": {"Ga2–H263": [1.58, 2.33, 2.97, 3.02, 2.96, 3.85, 2.75], "Ga2–Cl264": [2.73, 2.28, 2.27, 2.28, 2.31, 2.13, 2.33], "In5–Cl264": [6.17, 6.48, 4.55, 5.13, 6.57, 5.37, 2.8], "Al218–O254": [2.12, 2.39, 2.8, 2.75, 2.61, 2.09, 2.79], "Al220–O228": [2.03, 2.08, 2.62, 2.15, 2.06, 1.98, 2.81], "O249–H265": [0.99, 2.7, 4.3, 4.26, 2.69, 2.71, 2.35], "H263–H265": [2.47, 0.75, 0.75, 0.75, 0.75, 0.75, 0.75], "Cl264–H265": [1.95, 2.89, 2.97, 3.02, 2.33, 2.48, 3.13]}}, "r²SCAN": {"distance_along_it_angstrom": [0.0, 4.2, 8.34, 12.2, 14.51, 19.59, 23.77], "uncorrected_energy_eV": [0.0, -0.86, -1.21, -0.86, -0.65, 1.1, -1.83], "lengths_angstrom": {"Ga2–H263": [1.58, 3.09, 3.59, 3.09, 3.14, 3.86, 2.76], "Ga2–Cl264": [2.92, 2.28, 2.38, 2.29, 2.26, 2.13, 2.35], "In5–Cl264": [6.82, 5.54, 2.98, 5.36, 6.18, 5.36, 2.79], "Al218–O254": [2.08, 2.74, 2.87, 2.75, 2.69, 2.1, 2.81], "Al220–O228": [2.03, 2.12, 2.86, 2.13, 2.06, 1.99, 2.83], "H263–H265": [1.5, 0.75, 0.74, 0.75, 0.75, 0.74, 0.75], "Cl264–H265": [1.35, 3.09, 2.42, 3.06, 2.85, 2.48, 3.07]}}}, "hydrogen's_vibrations_in_r²SCAN": {"moving_atoms_with_all_others_held": ["H263", "H265"], "harmonic_modes_per_cm": {"start": ["202i", 609, 812, 829, 1768, 2113], "top": [439, 629, 758, 1019, 1094, 4297], "end": [182, 270, 452, 491, 563, 4325]}, "note": "The top's unstable mode needs atoms that are held here, so it isn't among these, and the top's zero-point term keeps a mode too many.", "zero_point_energy_to_add_eV": {"barrier": {"H": 0.13, "D": 0.092}, "reverse_barrier": {"H": 0.121, "D": 0.086}, "reaction_energy": {"H": 0.01, "D": 0.007}}}, "electrons_in_HSE06": {"gap of In₀.₅Ga₀.₅As, eV": 0.52, "start": {"iao_charges": {"H263": -0.16, "Cl264": -0.36, "H265": 0.36, "Ga2": 0.43}}, "top": {"iao_charges": {"H263": 0.02, "Cl264": -0.25, "H265": 0.08, "Ga2": 0.7}, "localised orbitals over the valence edge of In₀.₅Ga₀.₅As": [{"eV": -0.02, "spin": "both", "filling": 1.0, "largest_shares": {"As10": 0.42, "Cl264": 0.1, "In21": 0.08}}]}, "end": {"iao_charges": {"H263": -0.01, "Cl264": -0.24, "H265": 0.05, "Ga2": 0.56}}}, "ends_in_HSE06": {"start": [{"atom": "H263", "bonds_angstrom": {"Ga2": 1.579}}, {"atom": "Cl264", "bonds_angstrom": {}}, {"atom": "H265", "bonds_angstrom": {"O249": 0.991}}, {"atom": "Ga2", "bonds_angstrom": {"H263": 1.579, "O118": 1.877, "As9": 2.504, "As10": 2.583}, "bond_angles_degrees": [93.6, 99.5, 105.0, 107.0, 122.7, 126.2]}], "end": [{"atom": "H263", "bonds_angstrom": {"H265": 0.747}}, {"atom": "Cl264", "bonds_angstrom": {"Ga2": 2.334, "In5": 2.799}, "bond_angles_degrees": [136.4]}, {"atom": "H265", "bonds_angstrom": {"H263": 0.747}}, {"atom": "Ga2", "bonds_angstrom": {"O118": 1.838, "Cl264": 2.334, "As9": 2.434, "As10": 2.517}, "bond_angles_degrees": [86.0, 99.5, 100.3, 120.4, 122.7, 126.0]}]}, "near_atoms_in_HSE06_angstrom": {"start": {"H265": [-0.92, -1.78, 0.22], "H263": [-0.02, -3.3, 1.95], "O254": [0.42, 1.59, -0.76], "Al206": [1.67, 0.05, -0.62], "O183": [-2.0, 0.27, -0.92], "O205": [0.51, -0.87, -1.84], "O127": [2.33, 0.9, 0.9], "Cl264": [-0.14, -0.38, 1.33], "Al148": [-1.39, -1.05, -1.94], "O249": [-1.0, -2.36, -0.58], "Al187": [1.33, 2.34, 0.6], "O153": [2.33, -1.7, -0.42], "Al142": [0.87, -2.56, -1.13], "Al218": [1.3, 1.89, -2.67], "Al225": [-3.65, -0.09, -0.41], "In7": [2.77, -0.17, 2.64], "O262": [0.78, -4.1, -0.36], "O228": [2.43, 3.5, -0.12], "Al258": [-0.99, -4.45, -0.02], "Ga2": [-0.97, -2.46, 2.89], "O118": [-2.64, -1.8, 2.33], "O227": [-4.04, -1.8, -0.15], "O121": [-2.36, -4.22, 1.06], "As10": [0.8, -1.17, 4.25], "Al197": [-3.48, -2.85, 1.22], "Al220": [3.82, 4.66, 0.8], "As9": [-1.99, -4.15, 4.44], "In5": [2.52, -5.68, 3.01]}, "top, those over 0.1 Å from the start": {"H265": [0.0, 0.0, 0.0], "H263": [0.24, -0.64, 0.31], "Al206": [1.75, 0.0, -0.72], "O205": [0.6, -0.89, -1.98], "O127": [2.11, 0.75, 0.97], "Cl264": [-0.41, -1.38, 2.02], "O249": [-0.92, -2.42, -0.79], "In7": [2.77, -0.27, 2.72], "O228": [2.48, 3.42, -0.06], "Al258": [-0.99, -4.2, -0.13], "Ga2": [-1.83, -2.8, 2.73], "O118": [-3.32, -1.78, 2.3], "O227": [-4.22, -1.73, -0.28], "O121": [-2.24, -3.86, 1.13], "As10": [1.03, -1.35, 4.47], "Al197": [-3.77, -2.87, 1.0], "As9": [-2.17, -4.33, 4.49]}, "end, those over 0.1 Å from the start": {"H265": [-0.49, -0.9, 1.03], "H263": [-0.01, -0.52, 1.46], "O254": [0.16, 1.27, -0.47], "Al206": [1.58, 0.0, -0.7], "O183": [-2.09, 0.13, -0.84], "O205": [0.51, -0.96, -1.91], "O127": [2.14, 0.78, 0.92], "Cl264": [0.67, -3.56, 2.22], "Al148": [-1.39, -1.23, -1.81], "O249": [-0.89, -2.53, -0.62], "Al187": [1.17, 2.25, 0.58], "Al142": [0.85, -2.67, -1.14], "Al218": [1.37, 1.83, -2.92], "Al225": [-3.75, -0.11, -0.37], "In7": [2.91, -0.11, 2.6], "O262": [0.89, -4.29, -0.54], "O228": [2.03, 3.4, -0.4], "Al258": [-0.91, -4.4, -0.1], "Ga2": [-1.05, -2.35, 3.23], "O118": [-2.51, -1.74, 2.3], "As10": [0.77, -0.92, 4.23], "Al197": [-3.35, -2.82, 1.2], "Al220": [4.03, 4.84, 0.96], "As9": [-2.07, -4.13, 4.54], "In5": [2.43, -5.6, 2.98]}}, "other_routes_in_r²SCAN": ["Its top lies 1.05 eV under the given one's, and in it O183–H265 also breaks."], "run_times": ["r²SCAN relaxation in our DFT code (262 atoms): 176 s on 16 vCPUs (AMD EPYC).", "r²SCAN single point with a search for lower states in our DFT code, 5 runs (262 to 264 atoms): 114 to 376 s each on 32 vCPUs (AMD EPYC, Intel Xeon).", "sketches of the reaction's routes from a model of springs: 4 s on 2 vCPUs (AMD EPYC).", "searches for saddles and their ends with a learned potential, and not DFT (264 atoms): 55 s on one shared H100.", "r²SCAN single point in our DFT code, 2 runs (264 atoms): 168 to 193 s each on 16 vCPUs (AMD EPYC 9755).", "r²SCAN relaxation of a reaction's end in our DFT code, 8 runs (262 to 264 atoms): 219 to 1,589 s each on 16 vCPUs (AMD EPYC, AMD EPYC 9755, Intel Xeon).", "r²SCAN elastic band in our DFT code, 2 runs (264 atoms): 1,185 to 2,649 s each on 32 vCPUs (AMD EPYC).", "HSE06 relaxation in our DFT code (262 atoms): 330 s on 32 vCPUs (AMD EPYC).", "HSE06 single point with a search for lower states in our DFT code (262 atoms): 55 s on one H200.", "HSE06 relaxation of a reaction's end in our DFT code, 3 runs (262 to 264 atoms): 332 to 1,459 s each on 32 vCPUs (AMD EPYC, Intel Xeon).", "HSE06 elastic band in our DFT code (264 atoms): 303 s on one H100.", "HSE06 single point with a search for lower states in our DFT code, 4 runs (262 to 264 atoms): 56 to 69 s each on one H100.", "HISS single point with a search for lower states in our DFT code, 5 runs (262 to 264 atoms): 71 to 83 s each on one H100.", "RPBE single point with a search for lower states in our DFT code, 5 runs (262 to 264 atoms): 92 to 226 s each on 32 vCPUs (AMD EPYC, Intel Xeon).", "r²SCAN+rVV10 single point with a search for lower states in our DFT code, 5 runs (262 to 264 atoms): 99 to 508 s each on 32 vCPUs (AMD EPYC, Intel Xeon).", "r²SCAN displacements of hydrogen in our DFT code, 3 runs (264 atoms): 541 to 1,613 s each on 16 vCPUs (AMD EPYC, Intel Xeon)."]}